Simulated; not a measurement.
{"formula": "BaLa2CoS5", "space_group": "I4/mcm", "property": "band gap and magnetic moments under pressure", "method": {"name": "r²SCAN, from cells of slightly less and more volume with the shape and atoms relaxed, at 0 K", "program": "dft", "known_error": "In our tests of r²SCAN on nine mostly stiff crystals without moments, the gap's dE/d ln V was on average 1.0 eV from the measured one and its dE/dP 7 meV per GPa, though a soft crystal's error per GPa can be many times that, and those tests say nothing of a magnet's slopes."}, "notes": ["The remaining notes are on the crystal's structure and ground state.", "r²SCAN can choose the wrong magnetic order, or give one to a crystal that really has none."], "caution": "The crystal's structure or ground state is in some doubt; see the notes after the results.", "values": {"gap_slope_with_pressure_meV_per_GPa": -35.6, "gap_slope_with_log_volume_eV": 2.23, "least_direct_gap_slope_with_log_volume_eV": 1.68, "log_moment_slope_with_log_volume": 0.14, "hydrostatic_bulk_modulus_GPa": 62.7}, "structure": {"cell": {"a": 7.985, "c": 13.603}, "sites": [["Ba", "4a", 0, 0, 0.25], ["La", "8h", 0.1643, 0.6643, 0], ["Co", "4b", 0, 0.5, 0.25], ["S", "4c", 0, 0, 0], ["S", "16l", 0.147, 0.647, 0.3624]], "relaxed_in": "r²SCAN", "starting_structure": "a measured one from the Crystallography Open Database"}, "ground_state": {"method": "r²SCAN", "program": "dft", "energy_above_hull_meV_per_atom": 0, "band_gap_eV": 1.2, "magnetic_order": "antiferromagnetic"}, "notes_on_the_results": {"notes": ["With 2% less and more volume (steps of 0.02 in ln V), and the shape and atoms relaxed, in the same magnetic order, the pressure changes by +1.30 and −1.21 GPa, which is a bulk modulus of 62.7 GPa. Each 1% of volume changes a by 0.34% and c by 0.32%.", "The r²SCAN gap changes by −45 meV when squeezed and by +44 meV when stretched, so dE/d ln V is 2.23 eV and dE/dP is −35.6 meV per GPa.", "The least direct gap changes by −34 meV when squeezed and by +33 meV when stretched, so its dE/d ln V is 1.68 eV and its dE/dP is −26.8 meV per GPa.", "The integral of the spin density's size, which is 0.33 μB per atom, changes by −0.28% when squeezed and by +0.26% when stretched, so d ln m/d ln V is 0.14.", "The remaining notes are on the crystal's structure and ground state.", "Without a U, the gap in r²SCAN of a compound with moments on an open d shell can be several times too narrow."]}, "run_times": {"this_property": ["r²SCAN relaxation in a fixed cell, 5 runs (18 atoms, 5×5×5 k-mesh, spin-polarised): from 18 s (1 step) to 55 s (4 steps) on 16 vCPUs (AMD EPYC), summing to 2.8 min.", "r²SCAN single point with band energies, 3 runs (18 atoms, 5×5×5 k-mesh, bands at 34 k-points, spin-polarised): 31 to 37 s each on 16 vCPUs (AMD EPYC), summing to 1.7 min.", "Together these used 71 vCPU-minutes."]}}